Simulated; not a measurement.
{"formula": "RhCu4Zn", "space_group": "C2/m", "property": "relaxed structure and formation energy", "method": {"name": "r²SCAN", "program": "dft", "known_error": "On alloys and other crystals with few anions or none in our tests, it missed measured formation enthalpies by 0.05 eV per atom and volumes by 1.5% on average. Its competing phases and elements may have used any of our builds. Put on one zero, their energies agreed within 0.13 meV per atom in nine of ten, but about one magnetic run in fifty ended in another state."}, "notes": ["A learned potential took the relaxation's first steps, and DFT finished it. No distortion of lower symmetry was looked for, except any that an order of spins or orbitals brings, so the crystal may be unstable against one.", "The hull is built from a list of measured and predicted phases of these elements, in the same method. Most of those were relaxed by a learned potential and then loosely by DFT, which in a few left the potential's cell as it was.", "In our tests the cohesive energies of 22 transition metals missed by 0.4 eV per atom on average, and a compound carries its elements' errors in proportion.", "The states at the Fermi level are averaged over about 0.1 eV.", "A label such as Cu1 counts that element's sites, in the structure's order.", "The formation energy is relative to fcc Rh, fcc Cu and hcp Zn.", "Our list of phases has no other structure of this formula, so none was compared."], "values": {"formation_energy_eV_per_atom": -0.09, "energy_above_hull_meV_per_atom": 55, "cohesive_energy_eV_per_atom": 3.84, "band_gap_eV": 0.0, "states_at_fermi_level_per_eV_per_atom": 0.36, "unenhanced_sommerfeld_coefficient_mJ_per_K2_per_mol_of_atoms": 0.85, "density_g_per_cm3": 9.6, "volume_Å3_per_atom": 12.18, "magnetic_order": "none", "dimensions_of_bonding": 3, "is_polar": false, "nearest_neighbours_Å": {"Cu–Zn": 2.53, "Cu–Cu": 2.54, "Rh–Zn": 2.55}, "neighbours": {"Rh": "2 Zn at 2.55 Å and 10 Cu (2 at 2.55, 4 at 2.59 and 4 at 2.63 Å) [cuboctahedron]", "Cu1": "3 Zn (1 at 2.53 and 2 at 2.60 Å), 7 Cu at 2.54 to 2.60 Å and 2 Rh at 2.63 Å [cuboctahedron]", "Cu2": "7 Cu at 2.54 to 2.63 Å, 3 Rh (1 at 2.55 and 2 at 2.59 Å) and 2 Zn at 2.61 Å [cuboctahedron]", "Zn": "10 Cu (2 at 2.53, 4 at 2.60 and 4 at 2.61 Å) and 2 Rh at 2.55 Å [cuboctahedron]"}, "shortest_distances_of_other_pairs_Å": {"Rh–Rh": 3.74, "Zn–Zn": 3.74}, "lowest_mixture_of_other_formulas": [{"formula": "Cu", "share_of_atoms": 0.667}, {"formula": "RhZn", "space_group": "Pm-3m", "share_of_atoms": 0.333, "formation_energy_eV_per_atom": -0.436, "structure_is_from": "the Materials Project"}], "energy_above_that_mixture_meV_per_atom": 55}, "structure": {"cell": {"a": 7.994, "b": 3.741, "c": 5.103, "beta": 106.67}, "sites": [["Rh", "2a", 0, 0, 0], ["Cu", "4i", 0.3295, 0, 0.666], ["Cu", "4i", 0.3333, 0, 0.1694], ["Zn", "2c", 0, 0, 0.5]], "relaxed_in": "r²SCAN", "before_relaxation": {"source": "a calculated one from the Alexandria database", "space_group": "C2/m", "cell": {"a": 8.115, "b": 3.809, "c": 5.164, "beta": 107.1}, "sites": [["Rh", "2a", 0, 0, 0], ["Cu", "4i", 0.3298, 0, 0.6663], ["Cu", "4i", 0.3338, 0, 0.169], ["Zn", "2c", 0, 0, 0.5]]}}, "notes_on_the_results": {"notes": ["No lower state came from starting with parallel or opposed spins."]}, "run_times": {"relaxation_and_ground_state": ["The learned potential PET-MAD, first guess at the structure, which DFT may not use (6 atoms): 15 s on 4 vCPUs (AMD EPYC).", "r²SCAN single point, 8 runs (6 atoms): from 9 s (135 k-points, spin-polarised) to 27 s (1,280 k-points) on 4 vCPUs (AMD EPYC), summing to 1.8 min.", "r²SCAN single point, 4 runs (12 atoms, spin-polarised, light settings): from 8 s (240 k-points) to 18 s (288 k-points) on 16 vCPUs (AMD EPYC), summing to 55 s.", "r²SCAN relaxation, 2 runs (6 atoms): 10 s (540 k-points, 5 steps) and 14 s (1,280 k-points, 4 steps) on 16 vCPUs (AMD EPYC).", "r²SCAN single point with band energies (6 atoms, 672 k-points, bands at 871 k-points): 13 s on 16 vCPUs (AMD EPYC).", "Together these used 33 vCPU-minutes."]}}